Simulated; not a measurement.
{"formula": "YAg6Zn6", "space_group": "Immm", "property": "plasma frequency and Fermi velocity", "method": {"name": "r²SCAN", "program": "The DFT code and BoltzTraP2 26.3.1", "known_error": "In our tests on 28 metals, its plasma frequencies missed the measured ones by 13% in the median and were mostly too high, most of all in the magnets Fe and FeSn, at 1.7 and 2.6 times the measured."}, "notes": ["BoltzTraP2 interpolated the bands from 8498 irreducible k-points. The sums over the Fermi surface are at 300 K, without spin–orbit coupling. The plasma frequency is Drude's, unscreened. All electrons are taken to have one mean free path λ, which isn't calculated. Correlations that make electrons heavier are left out."], "structure": {"cell": {"a": 5.103, "b": 9.136, "c": 9.234}, "sites": [["Y", "2a", 0, 0, 0], ["Ag", "4g", 0, 0.3486, 0], ["Ag", "4h", 0, 0.3023, 0.5], ["Ag", "4i", 0, 0, 0.3477], ["Zn", "4j", 0.5, 0, 0.2263], ["Zn", "8k", 0.25, 0.25, 0.25]], "relaxed_in": "r²SCAN", "starting_structure": "a calculated one from the Open Quantum Materials Database"}, "values": {"plasma_frequency_eV": 5.01, "rms_fermi_velocity_1e5_m_per_s": 6.73, "resistivity_times_mean_free_path_1e-16_ohm_m2": 14.6, "lowest_plasma_frequency_eV": 4.75, "highest_plasma_frequency_eV": 5.44, "resistivity_times_mean_free_path_along_best_axis_1e-16_ohm_m2": 12.2, "resistivity_times_mean_free_path_along_worst_axis_1e-16_ohm_m2": 16.7}, "ground_state": {"method": "r²SCAN", "program": "dft", "energy_above_hull_meV_per_atom": 4, "magnetic_order": "none"}, "notes_on_the_results": {"notes": ["The plasma frequency is 5.44 eV along a, 4.82 along b and 4.75 along c, with a root mean square of 5.01. On their own k-mesh, these sums have 0.35 states per eV and atom at the Fermi level.", "The resistivity times λ is 12.2 × 10⁻¹⁶ Ω m² along a, 15.7 along b and 16.7 along c, with a harmonic mean of 14.6."]}, "run_times": {"this_property": ["r²SCAN single point with band energies, 22 runs (13 atoms, 256 k-points): from 18 s (bands at 72 k-points) to 1.7 min (bands at 944 k-points) on 16 vCPUs (Intel Xeon), summing to 19 min.", "BoltzTraP2, band interpolation and Boltzmann transport, 5 runs (13 atoms, 7 bands): from 8 s (72 irreducible k-points) to 50 s (2,823 irreducible k-points) on 4 vCPUs (Intel Xeon), summing to 95 s.", "BoltzTraP2, band interpolation and Boltzmann transport (13 atoms, 7 bands, 8,498 irreducible k-points): 3.5 min on 32 vCPUs (Intel Xeon).", "Together these used 7.0 vCPU-hours."]}}